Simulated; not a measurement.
{"formula": "Ru2GaAl", "space_group": "Fm-3m", "property": "Mössbauer parameters", "of": {"nucleus": "99Ru"}, "method": {"name": "r²SCAN", "program": "dft", "known_error": "In our tests its isomer shifts missed 11 measured ones by 0.06 mm/s on average, of a range of 1.9."}, "notes": ["The parameters are for atoms at rest. Velocities are for the γ ray of 89.4 keV.", "The isomer shift is against Ru metal, from the density at the nucleus by a straight line that is fitted to the measured shifts of 11 sites. Four of those are complex ions, which we calculated in salts of our own choice."], "caution": "The crystal's structure or ground state is in some doubt; see the notes after the results.", "structure": {"cell": {"a": 5.98}, "sites": [["Ru", "8c", 0.25, 0.25, 0.25], ["Ga", "4a", 0, 0, 0], ["Al", "4b", 0.5, 0.5, 0.5]], "relaxed_in": "r²SCAN", "starting_structure": "a calculated one from the Alexandria database"}, "values": {"sites": {"Ru": {"isomer_shift_mm_per_s": -0.49, "quadrupole_coupling_mm_per_s": 0}}}, "ground_state": {"method": "r²SCAN", "program": "dft", "energy_above_hull_meV_per_atom": 7, "magnetic_order": "none"}, "notes_on_the_results": {"notes": ["By Löwdin's projections, Ru's d orbitals hold 7.56 electrons. These counts move charge from anions to cations, so they compare only between sites with like neighbours, and to about 0.03 electron.", "The remaining notes are on the crystal's structure and ground state.", "Another structure of this formula, one from Alexandria in space group P4/mmm, lies 5 meV per atom below the crystal."]}, "run_times": {"this_property": ["r²SCAN single point with electric field gradients, 2 runs (4 atoms): 8 s (19×19×19 k-mesh) and 16 s (27×27×27 k-mesh) on 4 vCPUs (AMD EPYC).", "r²SCAN single point (4 atoms, 16×16×16 k-mesh): 8 s on 4 vCPUs (AMD EPYC).", "Together these used 2.1 vCPU-minutes."]}}